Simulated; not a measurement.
{"formula": "ErPdP", "space_group": "Pnma", "property": "Bader charges", "method": {"name": "r²SCAN, with Bader's analysis of the density", "program": "our DFT code", "known_error": "In our tests on ten compounds of lanthanides with 4f in the core, our DFT code's charge on the lanthanide was 0.03 to 0.08 e higher than VASP's, and no other element's differed by more."}, "notes": ["A Bader charge is not an oxidation state: in a salt it's usually smaller, and in an alloy it also counts how the atoms share the space.", "Our own script averages the atoms' charges, and gives any maximum of the density on a bond between two like atoms of a non-metal or metalloid to those atoms.", "Electrons between the atoms, as in an electride, count as an atom's unless the density has a maximum there.", "The remaining notes are on the crystal's structure and ground state.", "Er is calculated as trivalent, with its 4f electrons held in the core, so their moment and levels are left out. Its PAW file is pslibrary's, regenerated with an added f projector that was set by agreement with VASP."], "caution": "The crystal's structure or ground state is in some doubt; see the notes after the results.", "values": {"mean_charges_e": {"Er": 1.67, "Pd": -0.49, "P": -1.18}, "mean_basin_volumes_Å3": {"Er": 14.5, "Pd": 18.2, "P": 19.5}}, "structure": {"cell": {"a": 6.867, "b": 3.965, "c": 7.685}, "sites": [["Er", "4c", 0.032, 0.25, 0.1887], ["Pd", "4c", 0.1484, 0.25, 0.5616], ["P", "4c", 0.2475, 0.25, 0.8773]], "relaxed_in": "r²SCAN", "starting_structure": "a calculated one from the Materials Project"}, "ground_state": {"method": "r²SCAN", "program": "our DFT code", "energy_above_hull_meV_per_atom": 0, "magnetic_order_without_4f_moments": "none"}, "notes_on_the_results": {"notes": ["The remaining notes are on the crystal's structure and ground state.", "Learned potentials relaxed some other structures of this formula and put them higher, and DFT didn't calculate them, so one may still be lower.", "The ground state's bands, in r²SCAN, touch or overlap only slightly, and that functional can close a real gap."]}, "run_times": {"this_property": ["Our DFT code, r²SCAN single point with Bader charges (12 atoms, 200 k-points): 30 s on 4 vCPUs (AMD EPYC)."]}}